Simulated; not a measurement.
{"film": "amorphous In–Ga–Zn oxide (In:Ga:Zn = 1:3:2)", "defect": "one added H", "method": "Plane-wave PAW DFT in VASP 6.6.1, with the potentials In_d, Ga_d_GW, Zn, O and H, at 450 eV, in a periodic amorphous cell of about 72 metal atoms, made self-consistent at the one k-point (¼, ¼, ¼). Each run begins with a rough one in PBEsol, which in a charged cell gives a BRMIX warning, as it starts from neutral atoms. Every run is a single point at a structure that r²SCAN relaxed in our DFT code, in a cell that a learned potential had quenched. A defect's structure is a minimum from a search about one site. It needn't be the lowest there, nor its charge the stable one. The cell has one defect for about 100 O, and a uniform background cancels any charge. Its O are matched to the perfect film's by the least movement, which also names any vacant site, and a distance from the defect is from the nearest of that site and its H. r²SCAN and LAK are meta-GGAs, and HSE06 is a screened hybrid. A shift is a core electron's binding energy, as XPS sees it, less its element's mean in the perfect cell. An initial-state shift has no hole, and is that of the depth of r²SCAN's 1s level, for the metals too. A shift with the hole comes from the cost in total energy of taking an electron from one atom's O 1s, In 3d, Ga 2p or Zn 2p shell and out of the cell, while the valence electrons relax, without spin, and the atoms and the other core electrons are held. That cost less the 1s level's depth is set against its mean over eight O, or two atoms of that metal, drawn at random from the perfect cell, and the difference is added to the initial-state shift. A defect's cell is aligned with the perfect one on the levels of the half of the atoms that lie furthest from the defect. The atoms described are any hydroxyl's O, the nearest metal to any H on metal and, where electrons are trapped, the nearby metal or pair of metals whose spheres gain most s electrons in r²SCAN. Beside an H, those must also match the metals that hold the electrons in our DFT code. If that leaves no O or no metal, the most changed one is added, which is that within 4 Å whose 1s level the defect moves most, up or down. In, Ga and Zn count as bonded to O within 2.65, 2.35 and 2.5 Å, and to H within 2.45, 2.2 and 2.25, and H to O within 1.3.", "film's_making": "The film is modelled by 8 cubic, periodic and stoichiometric cells of 168 atoms, with no surface and no hydrogen of their own. A learned potential cooled each from a melt, at 10 K/ps from 1,900 to 700 K, at no pressure. r²SCAN relaxed the cells to zero pressure, though a cube keeps a shear stress of about 1 GPa, and aged them: it put a vacancy (neutral, and +2) or a proton at each O, or a hydride beside each metal atom, relaxed, undid that and relaxed again, and kept any form that was over 0.04 eV lower with no O–O or metal–metal bond. A wider search can still find lower ones. A sputtered or ALD film isn't made so, and its structure may differ.", "known_errors": "An initial-state shift can have the wrong sign beside a defect: in our first 450 or so defects, r²SCAN's hole added 0.4 to 1.0 eV at a hydroxyl, and took 0.3 to 1.0 eV from a metal with trapped electrons, 0.2 ± 0.1 from a hydride's metal and 0.1 ± 0.2 from an O beside a vacancy. Beside a charged defect that was alone, with no free carriers, the shifts would be roughly 0.2 eV higher for each positive charge and lower for each negative one, which can be 100% of them, and that isn't added. The few drawn atoms leave the zero of the shifts with a hole unsure by about 0.04 eV, or 8% of a shift of 0.5 eV. In five defects' cells, a cutoff of 600 eV or four k-points moved r²SCAN's shifts by at most 0.01 eV, or 2% of their mean size. Between gases, such shifts were within about 5% of those of PySCF with all electrons, though each metal had only two or three gases. No larger cell was tried, and no second code has repeated a film.", "lab_check": "Against hydroxyls' measured O 1s shifts in eight crystalline hydroxides and oxyhydroxides, r²SCAN's were 14% (0.16 eV) off on average, mostly too small, which passes our bar of 25%. LAK's and HSE06's were 12% off. In amorphous InGaZnO₄, ZnGa₂O₄ and ZnAl₂O₄, seven separations of O 1s from a metal's line, less the same in that metal's own oxide, were 92% (0.23 eV) off in r²SCAN, which misses that bar, though the sources themselves scatter by 0.1 to 0.3 eV. The shifts of metal–metal bonds in GaSe and InSe had the right sign and were 33% too small, but are too few for a test. No shift at a vacancy or a hydride was checked.", "series": "XPS shifts: added H atoms in amorphous In–Ga–Zn oxide (In:Ga:Zn = 1:3:2)", "cell": {"name": "cell 1, site 116", "atoms_with_no_defect": "In12 Ga36 Zn24 O96", "side_Å": 12.82, "film's_density_g/cm³": 5.48}, "charge": "+1", "hydrogen_is": "a hydroxyl", "atoms_within_4_Å_of_the_defect_or_described_below,_by_their_numbers_in_this_cell,_xyz_in_Å": "H 168: 0.00 0.00 0.00; O 137: 0.40 0.83 0.38; O 106: -1.01 -1.26 -0.10; Zn 59: -2.38 0.06 -0.03; Ga 21: 1.79 0.56 1.55; O 103: -0.14 1.20 -2.22; In 4: 1.38 2.12 -1.05; Zn 58: -0.90 -2.34 -1.75; In 1: -0.91 -2.51 1.54; O 98: 2.06 -1.12 2.13; O 141: -2.70 1.55 -1.08; Ga 12: 0.87 0.05 -3.23; O 164: 3.01 1.59 0.57; O 142: 2.37 0.82 -2.47; O 116: 1.35 1.86 2.77; O 105: -0.10 -1.53 -3.31; Ga 24: -1.79 1.83 -2.64; O 151: -3.55 -0.30 1.47", "atoms": [{"line": "O 1s of atom 137", "is": "a hydroxyl's O", "neighbours_(and_how_many_O_each_metal_has)": "Ga at 1.84 Å (4 O), In at 2.17 Å (6 O); H at 0.997 Å", "from_the_defect_Å": 1.0, "in_the_perfect_film": "Ga at 1.81 Å (4 O), Zn at 2.01 Å (4 O), In at 2.17 Å (6 O)", "moved_from_there_Å": 0.59, "initial-state_shift_in_r²SCAN_eV": 0.55, "of_which_the_change_from_the_perfect_film_eV": 0.81, "shift_with_the_hole_eV": {"r²SCAN": 1.19, "LAK": 1.3, "HSE06": 1.24}}, {"line": "Zn 2p of atom 59", "is": "the most changed metal within 4 Å", "neighbours": "O at 1.85, 1.90 and 1.93 Å; nearest metal Ga at 3.11 Å", "from_the_defect_Å": 2.38, "in_the_perfect_film": "O at 1.92, 1.92, 2.01 and 2.20 Å; nearest metal Ga at 3.13 Å", "moved_from_there_Å": 0.82, "initial-state_shift_in_r²SCAN_eV": 0.91, "of_which_the_change_from_the_perfect_film_eV": 1.03, "shift_with_the_hole_eV": {"r²SCAN": 0.88, "LAK": 0.84, "HSE06": 0.93}}], "other_atoms_within_4_Å": {"columns": "the atom (and its neighbours), its distance from the defect in Å, its initial-state shift in r²SCAN, and the change in that from the perfect film, in eV", "rows": ["O 106 (InZn2) 1.62 0.43 0.80", "Ga 21 (4 O) 2.43 0.23 0.08", "O 103 (InGa2) 2.53 -0.42 0.00", "In 4 (6 O) 2.74 0.27 0.09", "Zn 58 (4 O) 3.06 -0.42 0.26", "In 1 (4 O) 3.08 0.40 0.34", "O 98 (Ga2Zn) 3.17 0.63 0.00", "O 141 (InGaZn) 3.29 0.24 0.37", "Ga 12 (4 O) 3.34 -0.12 0.01", "O 164 (InGa2Zn) 3.46 0.54 0.19", "O 142 (In2Ga) 3.53 -0.40 0.04", "O 116 (InGa2, was InGa3) 3.60 0.18 0.04", "O 105 (Ga2Zn) 3.64 -0.01 0.07", "Ga 24 (4 O) 3.67 -0.33 0.06", "O 151 (Ga2Zn) 3.85 0.63 0.41"]}, "initial-state_shifts_in_r²SCAN_of_the_cell's_95_O_other_than_a_hydroxyl's": {"mean_change_from_the_perfect_film_of_the_9_within_4_Å_eV": 0.22, "greatest_eV": {"here": 0.76, "at_the_same_sites_in_the_perfect_film": 0.8}, "number_over_+0.8_eV": {"here": 0, "at_the_same_sites_in_the_perfect_film": 0}}, "rough_addition_to_the_shifts_beside_the_defect_if_it_were_alone,_with_no_background_or_free_carriers,_as_a_point_charge_in_the_film's_calculated_static_permittivity_eV": 0.23, "mean_seconds_for_one_hole_on_16_vCPUs,_with_the_last_two_starting_from_r²SCAN's_orbitals": {"the start in PBEsol": 231, "r²SCAN": 416, "LAK": 358, "HSE06": 2448}, "run_times": ["r²SCAN ground state, with core levels and field gradients, in VASP, 2 runs (168 to 169 atoms): 724 to 764 s each on 16 vCPUs (AMD EPYC, Intel Xeon).", "single points with a core hole in r²SCAN, then LAK, then HSE06, in VASP, 2 runs (169 atoms): 3,235 to 3,672 s each on 16 vCPUs (AMD EPYC, Intel Xeon).", "LAK ground state, with core levels and field gradients, in VASP (169 atoms): 1,149 s on 16 vCPUs (AMD EPYC).", "HSE06 ground state, with core levels and field gradients, in VASP (169 atoms): 3,413 s on 16 vCPUs (AMD EPYC)."]}